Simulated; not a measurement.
{"material": "amorphous Ti₀.₆Ge₀.₄O₂ on GaN", "family": "amorphous insulators on GaN and silicon carbide", "design": {"channel": "GaN", "host": "Ti", "guest": "Ge", "share": 0.4, "nitrogen": 0}, "what": "one periodic stack of amorphous Ti₀.₆Ge₀.₄O₂ and GaN(0001), with two interfaces", "formula": "Ga120Ti23Ge15H18N120O85", "method": "Quenched from the melt with the learned potential PET-MAD, and partly relaxed in r²SCAN with the channel's inner planes held. The barriers use this stack's line-up, HSE06 edges for the channel, and dielectric-dependent PBE0 edges for the vibrating glass. The channel is two mirrored halves, whose backs are capped with hydrogen and face each other across a gap.", "check_against_measurements": {"summary": "Barriers for holes were compared with 18 photoemission values from three groups, mostly of simple oxides on GaN. A change of insulator within one group's values was 0.63 eV off, against 1.03 eV for predicting no change, but among the metal oxides alone it was hardly better than predicting no change. Barriers for electrons failed the same check (1.6 eV off, no better than no change), and oxynitrides, the interface's own dipole and the other properties are unchecked.", "properties": {"barrier for holes": {"bar": "missed, with an error in a change of 0.63 eV, where 0.5 was allowed and predicting no change gives 1.03", "least_change_taken_as_resolved": "0.65 eV"}}, "failed": {"barrier for electrons": "an error in a change of 1.63 eV, against a bar of 0.50 and 1.60 for predicting no change"}}, "known_limit": "Against 12 measured cases on GaN and SiC, ten of this method's conduction edges were within about 0.8 eV, as often high as low. MgO's was about 3 eV too low, and that of an oxide of Al and Ti 1.5 eV too high. So a change in the barrier for electrons between insulators was no better than predicting none.", "caveats": ["By our own rule, a cell is partly crystallised if its cations' strongest Bragg peak is over half a perfect crystal's. Glassy ones have 0.15 to 0.4 of it, and some lie between.", "The hybrid's gaps of these glasses can miss those of real films by about 2 eV either way. Silica's is 9.9 eV against a measured 8.9 (Afanas'ev and Stesmans, 2000), and MgO's barriers on GaN are 2.3 eV for holes and 0.1 for electrons, against a measured 1.2 and 2.8 (Supardan and colleagues, 2019)."], "against_photoemission": "This very pair wasn't compared. In the check's TiO₂ on GaN, the insulator's conduction edge over the channel's valence edge is 0.53 eV above one group's measured value, and the barrier for holes is 0.34 eV above one group's measured value. This design may miss by another amount.", "quench_ps": 14.1, "partly_crystallised": false, "strongest_bragg_peak_of_the_cations": 0.191, "barriers_ev": {"electrons": 1.005, "holes": 1.764}, "r2scan_gap_at_one_k_point_ev": 2.126, "largest_force_left_ev_angstrom": 0.042, "structure_from_learned_potential": {"lattice_angstrom": [[9.567, 5.524, 0.0], [-9.567, 5.524, 0.0], [0.0, 0.0, 48.313]], "sites_fractional": [["Ga", 0.9973, 0.5002, 0.5809], ["Ga", 0.1635, 0.8308, 0.5808], ["Ga", 0.0088, 0.0039, 0.5812], ["Ga", 0.1672, 0.3335, 0.5811], ["Ga", 0.3355, 0.6663, 0.5808], ["Ga", 0.3333, 0.1685, 0.5803], ["Ga", 0.4998, 0.5008, 0.5807], ["Ga", 0.6681, 0.8322, 0.5793], ["Ga", 0.5001, 0.9942, 0.5823], ["Ga", 0.6635, 0.334, 0.5782], ["Ga", 0.8329, 0.669, 0.5811], ["Ga", 0.832, 0.1684, 0.5799], ["N", 0.1671, 0.6645, 0.5678], ["N", 0.3333, 0.9991, 0.5694], ["N", 0.1698, 0.1699, 0.5663], ["N", 0.3329, 0.4991, 0.5676], ["N", 0.5015, 0.8322, 0.5664], ["N", 0.4978, 0.3331, 0.5665], ["N", 0.6673, 0.6656, 0.5669], ["N", 0.838, 0.0027, 0.5687], ["N", 0.6618, 0.1641, 0.5672], ["N", 0.8318, 0.5019, 0.5671], ["N", 0.9993, 0.8338, 0.5672], ["N", 0.0004, 0.3352, 0.5678], ["Ga", 0.167, 0.6662, 0.5273], ["Ga", 0.3337, 0.9999, 0.5279], ["Ga", 0.1671, 0.1673, 0.5267], ["Ga", 0.3333, 0.4998, 0.5273], ["Ga", 0.4999, 0.8332, 0.5268], ["Ga", 0.4993, 0.3334, 0.5266], ["Ga", 0.6669, 0.6661, 0.5269], ["Ga", 0.8345, 0.0004, 0.5275], ["Ga", 0.6654, 0.1655, 0.527], ["Ga", 0.8336, 0.5009, 0.5269], ["Ga", 0.9998, 0.8334, 0.5271], ["Ga", 0.0006, 0.334, 0.5273], ["N", 0.0, 0.5, 0.5137], ["N", 0.1667, 0.8333, 0.5137], ["N", 0.0, 0.0, 0.5137], ["N", 0.1667, 0.3333, 0.5137], ["N", 0.3333, 0.6667, 0.5137], ["N", 0.3333, 0.1667, 0.5137], ["N", 0.5, 0.5, 0.5137], ["N", 0.6667, 0.8333, 0.5137], ["N", 0.5, 0.0, 0.5137], ["N", 0.6667, 0.3333, 0.5137], ["N", 0.8333, 0.6667, 0.5137], ["N", 0.8333, 0.1667, 0.5137], ["Ga", 0.0, 0.5, 0.4732], ["Ga", 0.1667, 0.8333, 0.4732], ["Ga", 0.0, 0.0, 0.4732], ["Ga", 0.1667, 0.3333, 0.4732], ["Ga", 0.3333, 0.6667, 0.4732], ["Ga", 0.3333, 0.1667, 0.4732], ["Ga", 0.5, 0.5, 0.4732], ["Ga", 0.6667, 0.8333, 0.4732], ["Ga", 0.5, 0.0, 0.4732], ["Ga", 0.6667, 0.3333, 0.4732], ["Ga", 0.8333, 0.6667, 0.4732], ["Ga", 0.8333, 0.1667, 0.4732], ["N", 0.1667, 0.6667, 0.46], ["N", 0.3333, 1.0, 0.46], ["N", 0.1667, 0.1667, 0.46], ["N", 0.3333, 0.5, 0.46], ["N", 0.5, 0.8333, 0.46], ["N", 0.5, 0.3333, 0.46], ["N", 0.6667, 0.6667, 0.46], ["N", 0.8333, 1.0, 0.46], ["N", 0.6667, 0.1667, 0.46], ["N", 0.8333, 0.5, 0.46], ["N", 0.0, 0.8333, 0.46], ["N", 1.0, 0.3333, 0.46], ["Ga", 0.1667, 0.6667, 0.4195], ["Ga", 0.3333, 1.0, 0.4195], ["Ga", 0.1667, 0.1667, 0.4195], ["Ga", 0.3333, 0.5, 0.4195], ["Ga", 0.5, 0.8333, 0.4195], ["Ga", 0.5, 0.3333, 0.4195], ["Ga", 0.6667, 0.6667, 0.4195], ["Ga", 0.8333, 1.0, 0.4195], ["Ga", 0.6667, 0.1667, 0.4195], ["Ga", 0.8333, 0.5, 0.4195], ["Ga", 0.0, 0.8333, 0.4195], ["Ga", 1.0, 0.3333, 0.4195], ["N", 0.0, 0.5, 0.4062], ["N", 0.1667, 0.8333, 0.4062], ["N", 0.0, 0.0, 0.4062], ["N", 0.1667, 0.3333, 0.4062], ["N", 0.3333, 0.6667, 0.4062], ["N", 0.3333, 0.1667, 0.4062], ["N", 0.5, 0.5, 0.4062], ["N", 0.6667, 0.8333, 0.4062], ["N", 0.5, 0.0, 0.4062], ["N", 0.6667, 0.3333, 0.4062], ["N", 0.8333, 0.6667, 0.4062], ["N", 0.8333, 0.1667, 0.4062], ["Ga", 0.0, 0.5, 0.3657], ["Ga", 0.1667, 0.8333, 0.3657], ["Ga", 0.0, 0.0, 0.3657], ["Ga", 0.1667, 0.3333, 0.3657], ["Ga", 0.3333, 0.6667, 0.3657], ["Ga", 0.3333, 0.1667, 0.3657], ["Ga", 0.5, 0.5, 0.3657], ["Ga", 0.6667, 0.8333, 0.3657], ["Ga", 0.5, 0.0, 0.3657], ["Ga", 0.6667, 0.3333, 0.3657], ["Ga", 0.8333, 0.6667, 0.3657], ["Ga", 0.8333, 0.1667, 0.3657], ["N", 0.1667, 0.6667, 0.3525], ["N", 0.3333, 1.0, 0.3525], ["N", 0.1667, 0.1667, 0.3525], ["N", 0.3333, 0.5, 0.3525], ["N", 0.5, 0.8333, 0.3525], ["N", 0.5, 0.3333, 0.3525], ["N", 0.6667, 0.6667, 0.3525], ["N", 0.8333, 1.0, 0.3525], ["N", 0.6667, 0.1667, 0.3525], ["N", 0.8333, 0.5, 0.3525], ["N", 0.0, 0.8333, 0.3525], ["N", 1.0, 0.3333, 0.3525], ["H", 0.3333, 1.0, 0.3314], ["H", 0.1667, 0.1667, 0.3314], ["H", 0.3333, 0.5, 0.3314], ["H", 0.5, 0.8333, 0.3314], ["H", 0.6667, 0.6667, 0.3314], ["H", 0.6667, 0.1667, 0.3314], ["H", 0.8333, 0.5, 0.3314], ["H", 0.0, 0.8333, 0.3314], ["H", 1.0, 0.3333, 0.3314], ["Ga", 0.0007, 0.4992, 0.0001], ["Ga", 0.1665, 0.8333, 0.0007], ["Ga", 0.0039, 0.0045, 0.9982], ["Ga", 0.165, 0.3343, 0.0004], ["Ga", 0.3335, 0.6684, 0.9998], ["Ga", 0.3381, 0.1667, 0.9998], ["Ga", 0.4941, 0.5003, 0.9995], ["Ga", 0.6669, 0.8347, 0.0014], ["Ga", 0.5012, 0.0039, 0.0031], ["Ga", 0.6721, 0.3376, 0.9996], ["Ga", 0.8336, 0.6694, 0.0005], ["Ga", 0.8359, 0.1643, 0.9994], ["N", 0.1677, 0.6677, 0.0132], ["N", 0.3332, 0.0003, 0.0146], ["N", 0.1712, 0.1696, 0.0128], ["N", 0.3309, 0.5015, 0.0135], ["N", 0.5004, 0.8345, 0.014], ["N", 0.5023, 0.3365, 0.012], ["N", 0.6626, 0.6651, 0.0134], ["N", 0.8354, 0.9967, 0.0135], ["N", 0.6716, 0.17, 0.0133], ["N", 0.8355, 0.5041, 0.0133], ["N", 0.9999, 0.8362, 0.013], ["N", 0.9983, 0.3323, 0.0137], ["Ga", 0.1669, 0.6668, 0.0535], ["Ga", 0.3328, 0.0, 0.0543], ["Ga", 0.1671, 0.1667, 0.0533], ["Ga", 0.3331, 0.5002, 0.0537], ["Ga", 0.4999, 0.8328, 0.0541], ["Ga", 0.5003, 0.3338, 0.0531], ["Ga", 0.6659, 0.6662, 0.0537], ["Ga", 0.8342, 0.9996, 0.0537], ["Ga", 0.6684, 0.1677, 0.0537], ["Ga", 0.8338, 0.5006, 0.0536], ["Ga", 0.9998, 0.8342, 0.0534], ["Ga", 0.9997, 0.3331, 0.0537], ["N", 0.0, 0.5, 0.067], ["N", 0.1667, 0.8333, 0.067], ["N", 0.0, 0.0, 0.067], ["N", 0.1667, 0.3333, 0.067], ["N", 0.3333, 0.6667, 0.067], ["N", 0.3333, 0.1667, 0.067], ["N", 0.5, 0.5, 0.067], ["N", 0.6667, 0.8333, 0.067], ["N", 0.5, 0.0, 0.067], ["N", 0.6667, 0.3333, 0.067], ["N", 0.8333, 0.6667, 0.067], ["N", 0.8333, 0.1667, 0.067], ["Ga", 0.0, 0.5, 0.1075], ["Ga", 0.1667, 0.8333, 0.1075], ["Ga", 0.0, 0.0, 0.1075], ["Ga", 0.1667, 0.3333, 0.1075], ["Ga", 0.3333, 0.6667, 0.1075], ["Ga", 0.3333, 0.1667, 0.1075], ["Ga", 0.5, 0.5, 0.1075], ["Ga", 0.6667, 0.8333, 0.1075], ["Ga", 0.5, 0.0, 0.1075], ["Ga", 0.6667, 0.3333, 0.1075], ["Ga", 0.8333, 0.6667, 0.1075], ["Ga", 0.8333, 0.1667, 0.1075], ["N", 0.1667, 0.6667, 0.1208], ["N", 0.3333, 1.0, 0.1208], ["N", 0.1667, 0.1667, 0.1208], ["N", 0.3333, 0.5, 0.1208], ["N", 0.5, 0.8333, 0.1208], ["N", 0.5, 0.3333, 0.1208], ["N", 0.6667, 0.6667, 0.1208], ["N", 0.8333, 1.0, 0.1208], ["N", 0.6667, 0.1667, 0.1208], ["N", 0.8333, 0.5, 0.1208], ["N", 0.0, 0.8333, 0.1208], ["N", 1.0, 0.3333, 0.1208], ["Ga", 0.1667, 0.6667, 0.1613], ["Ga", 0.3333, 1.0, 0.1613], ["Ga", 0.1667, 0.1667, 0.1613], ["Ga", 0.3333, 0.5, 0.1613], ["Ga", 0.5, 0.8333, 0.1613], ["Ga", 0.5, 0.3333, 0.1613], ["Ga", 0.6667, 0.6667, 0.1613], ["Ga", 0.8333, 1.0, 0.1613], ["Ga", 0.6667, 0.1667, 0.1613], ["Ga", 0.8333, 0.5, 0.1613], ["Ga", 0.0, 0.8333, 0.1613], ["Ga", 1.0, 0.3333, 0.1613], ["N", 0.0, 0.5, 0.1745], ["N", 0.1667, 0.8333, 0.1745], ["N", 0.0, 0.0, 0.1745], ["N", 0.1667, 0.3333, 0.1745], ["N", 0.3333, 0.6667, 0.1745], ["N", 0.3333, 0.1667, 0.1745], ["N", 0.5, 0.5, 0.1745], ["N", 0.6667, 0.8333, 0.1745], ["N", 0.5, 0.0, 0.1745], ["N", 0.6667, 0.3333, 0.1745], ["N", 0.8333, 0.6667, 0.1745], ["N", 0.8333, 0.1667, 0.1745], ["Ga", 0.0, 0.5, 0.215], ["Ga", 0.1667, 0.8333, 0.215], ["Ga", 0.0, 0.0, 0.215], ["Ga", 0.1667, 0.3333, 0.215], ["Ga", 0.3333, 0.6667, 0.215], ["Ga", 0.3333, 0.1667, 0.215], ["Ga", 0.5, 0.5, 0.215], ["Ga", 0.6667, 0.8333, 0.215], ["Ga", 0.5, 0.0, 0.215], ["Ga", 0.6667, 0.3333, 0.215], ["Ga", 0.8333, 0.6667, 0.215], ["Ga", 0.8333, 0.1667, 0.215], ["N", 0.1667, 0.6667, 0.2283], ["N", 0.3333, 1.0, 0.2283], ["N", 0.1667, 0.1667, 0.2283], ["N", 0.3333, 0.5, 0.2283], ["N", 0.5, 0.8333, 0.2283], ["N", 0.5, 0.3333, 0.2283], ["N", 0.6667, 0.6667, 0.2283], ["N", 0.8333, 1.0, 0.2283], ["N", 0.6667, 0.1667, 0.2283], ["N", 0.8333, 0.5, 0.2283], ["N", 0.0, 0.8333, 0.2283], ["N", 1.0, 0.3333, 0.2283], ["H", 0.3333, 1.0, 0.2494], ["H", 0.1667, 0.1667, 0.2494], ["H", 0.3333, 0.5, 0.2494], ["H", 0.5, 0.8333, 0.2494], ["H", 0.6667, 0.6667, 0.2494], ["H", 0.6667, 0.1667, 0.2494], ["H", 0.8333, 0.5, 0.2494], ["H", 0.0, 0.8333, 0.2494], ["H", 1.0, 0.3333, 0.2494], ["O", 0.4026, 0.7587, 0.6752], ["Ti", 0.7754, 0.3892, 0.7437], ["O", 0.1964, 0.3593, 0.8513], ["Ti", 0.2957, 0.7632, 0.7559], ["O", 0.1651, 0.3475, 0.9625], ["O", 0.4152, 0.2935, 0.6665], ["O", 0.1794, 0.529, 0.9194], ["O", 0.5176, 0.4977, 0.6182], ["O", 0.3544, 0.1382, 0.9618], ["O", 0.1639, 0.1193, 0.873], ["Ti", 0.1498, 0.2592, 0.7037], ["O", 0.9996, 0.3807, 0.817], ["O", 0.6463, 0.3382, 0.8261], ["O", 0.7648, 0.0387, 0.7634], ["O", 0.6506, 0.7142, 0.9105], ["O", 0.9527, 0.4935, 0.6187], ["Ti", 0.5232, 0.7301, 0.6997], ["O", 0.0729, 0.0194, 0.617], ["O", 0.6645, 0.8106, 0.6173], ["O", 0.0832, 0.2011, 0.7384], ["O", 0.4542, 0.3496, 0.8682], ["Ge", 0.2367, 0.9999, 0.7896], ["Ti", 0.6538, 0.6567, 0.946], ["O", 0.8057, 0.685, 0.9632], ["Ti", 0.1922, 0.0054, 0.9455], ["O", 0.3875, 0.651, 0.7316], ["Ti", 0.4659, 0.0614, 0.9288], ["Ge", 0.2788, 0.8097, 0.6853], ["Ti", 0.5808, 0.1993, 0.8004], ["Ge", 0.0497, 0.2645, 0.8294], ["O", 0.3482, 0.2079, 0.6194], ["O", 0.3972, 0.096, 0.8064], ["Ti", 0.4241, 0.5174, 0.7428], ["O", 0.5159, 0.5036, 0.8165], ["Ge", 0.1734, 0.2306, 0.7697], ["O", 0.8135, 0.7046, 0.8043], ["Ge", 0.5589, 0.0766, 0.6791], ["O", 0.1005, 0.9416, 0.8131], ["O", 0.6268, 0.2675, 0.7648], ["O", 0.0038, 0.5089, 0.9632], ["O", 0.2981, 0.0114, 0.9148], ["O", 0.3669, 0.6708, 0.6182], ["Ti", 0.9994, 0.6657, 0.6397], ["Ti", 0.0291, 0.5337, 0.7977], ["O", 0.2174, 0.8554, 0.7723], ["O", 0.6572, 0.4217, 0.7126], ["O", 0.8492, 0.2864, 0.7263], ["O", 0.6856, 0.3247, 0.9625], ["Ge", 0.4963, 0.8391, 0.9489], ["O", 0.1576, 0.3122, 0.6188], ["O", 0.8936, 0.2566, 0.666], ["O", 0.606, 0.7284, 0.6652], ["O", 0.8705, 0.9518, 0.6531], ["O", 0.9294, 0.0268, 0.9089], ["Ge", 0.7993, 0.5447, 0.6873], ["Ge", 0.7078, 0.3778, 0.9285], ["O", 0.9111, 0.5313, 0.7146], ["Ge", 0.1767, 0.1788, 0.6335], ["O", 0.6316, 0.8181, 0.8059], ["O", 0.5859, 0.6069, 0.7623], ["O", 0.3533, 0.6846, 0.9611], ["Ge", 0.5759, 0.4309, 0.8409], ["Ti", 0.9538, 0.3973, 0.6964], ["O", 0.6395, 0.2373, 0.6634], ["O", 0.6019, 0.0807, 0.7142], ["O", 0.1902, 0.277, 0.9159], ["Ti", 0.7967, 0.3169, 0.6376], ["O", 0.8676, 0.1295, 0.9642], ["Ti", 0.7476, 0.0588, 0.7271], ["O", 0.4718, 0.8757, 0.7687], ["Ge", 0.508, 0.4119, 0.6932], ["Ge", 0.517, 0.3602, 0.6355], ["O", 0.9318, 0.1219, 0.8493], ["Ti", 0.9889, 0.1617, 0.9365], ["Ti", 0.2698, 0.3059, 0.8789], ["O", 0.8955, 0.0929, 0.7027], ["O", 0.5419, 0.5741, 0.7081], ["O", 0.1214, 0.4092, 0.6996], ["O", 0.6909, 0.5729, 0.8618], ["O", 0.3772, 0.9879, 0.6754], ["O", 0.9433, 0.2813, 0.9201], ["O", 0.8822, 0.7147, 0.6721], ["O", 0.0262, 0.6547, 0.8228], ["O", 0.3031, 0.4056, 0.7692], ["O", 0.8869, 0.482, 0.7717], ["Ti", 0.5061, 0.8067, 0.6365], ["O", 0.6483, 0.336, 0.6174], ["O", 0.2384, 0.1172, 0.7655], ["Ti", 0.9645, 0.7801, 0.8273], ["O", 0.1646, 0.8555, 0.9631], ["O", 0.6402, 0.8208, 0.9614], ["O", 0.4912, 0.9116, 0.9173], ["O", 0.1275, 0.7832, 0.6175], ["O", 0.6513, 0.9931, 0.6652], ["O", 0.9312, 0.8458, 0.8594], ["Ti", 0.2797, 0.4555, 0.9336], ["Ti", 0.5812, 0.5501, 0.8923], ["O", 0.3954, 0.4936, 0.9004], ["O", 0.6472, 0.0847, 0.8086], ["O", 0.054, 0.0389, 0.9602], ["O", 0.1847, 0.6029, 0.7765], ["O", 0.1243, 0.7022, 0.6689], ["O", 0.6452, 0.4998, 0.6646], ["O", 0.8815, 0.4707, 0.6662], ["O", 0.809, 0.1925, 0.617], ["O", 0.8459, 0.6889, 0.62], ["O", 0.1377, 0.1787, 0.6693], ["Ge", 0.003, 0.4533, 0.9301], ["O", 0.4808, 0.5234, 0.9608], ["Ti", 0.9747, 0.0173, 0.8729], ["Ti", 0.6378, 0.6608, 0.7974], ["Ti", 0.764, 0.7635, 0.6463], ["O", 0.8735, 0.4795, 0.914], ["O", 0.2562, 0.7928, 0.7206], ["O", 0.0776, 0.188, 0.8], ["O", 0.3428, 0.3449, 0.7149], ["Ge", 0.6277, 0.9493, 0.7872], ["O", 0.6559, 0.87, 0.7178], ["Ge", 0.837, 0.0734, 0.6681], ["O", 0.595, 0.2186, 0.9119], ["O", 0.6333, 0.4857, 0.9227], ["O", 0.5036, 0.9903, 0.9649], ["O", 0.5042, 0.951, 0.6191]]}, "structure_after_r2scan": {"lattice_angstrom": [[9.567, 5.524, 0.0], [-9.567, 5.524, 0.0], [0.0, 0.0, 48.313]], "sites_fractional": [["Ga", 0.9962, 0.4998, 0.5809], ["Ga", 0.1626, 0.8303, 0.5807], ["Ga", 0.0081, 0.0038, 0.5813], ["Ga", 0.1663, 0.333, 0.5812], ["Ga", 0.3351, 0.6658, 0.5806], ["Ga", 0.3322, 0.1684, 0.5806], ["Ga", 0.4989, 0.5, 0.581], ["Ga", 0.6678, 0.8324, 0.5791], ["Ga", 0.4997, 0.9946, 0.5821], ["Ga", 0.6622, 0.3336, 0.5786], ["Ga", 0.8318, 0.6692, 0.5812], ["Ga", 0.8313, 0.1686, 0.5802], ["N", 0.1663, 0.6641, 0.5679], ["N", 0.3325, 0.999, 0.5695], ["N", 0.1692, 0.1696, 0.5664], ["N", 0.3324, 0.4986, 0.5676], ["N", 0.5011, 0.8323, 0.5664], ["N", 0.497, 0.3327, 0.5666], ["N", 0.6661, 0.665, 0.567], ["N", 0.8377, 0.0033, 0.5687], ["N", 0.6617, 0.1647, 0.5674], ["N", 0.8307, 0.5017, 0.5673], ["N", 0.9985, 0.8337, 0.5672], ["N", 0.9997, 0.3352, 0.5679], ["Ga", 0.1668, 0.666, 0.5273], ["Ga", 0.3336, 0.0, 0.5279], ["Ga", 0.1671, 0.1673, 0.5268], ["Ga", 0.3332, 0.4996, 0.5274], ["Ga", 0.4999, 0.8332, 0.5267], ["Ga", 0.4992, 0.3334, 0.5267], ["Ga", 0.6667, 0.6659, 0.5269], ["Ga", 0.8346, 0.0007, 0.5275], ["Ga", 0.6654, 0.1658, 0.527], ["Ga", 0.8333, 0.5009, 0.527], ["Ga", 0.9995, 0.8334, 0.5271], ["Ga", 0.0006, 0.334, 0.5274], ["N", 0.0, 0.5, 0.5137], ["N", 0.1667, 0.8333, 0.5137], ["N", 0.0, 0.0, 0.5137], ["N", 0.1667, 0.3333, 0.5137], ["N", 0.3333, 0.6667, 0.5137], ["N", 0.3333, 0.1667, 0.5137], ["N", 0.5, 0.5, 0.5137], ["N", 0.6667, 0.8333, 0.5137], ["N", 0.5, 0.0, 0.5137], ["N", 0.6667, 0.3333, 0.5137], ["N", 0.8333, 0.6667, 0.5137], ["N", 0.8333, 0.1667, 0.5137], ["Ga", 0.0, 0.5, 0.4732], ["Ga", 0.1667, 0.8333, 0.4732], ["Ga", 0.0, 0.0, 0.4732], ["Ga", 0.1667, 0.3333, 0.4732], ["Ga", 0.3333, 0.6667, 0.4732], ["Ga", 0.3333, 0.1667, 0.4732], ["Ga", 0.5, 0.5, 0.4732], ["Ga", 0.6667, 0.8333, 0.4732], ["Ga", 0.5, 0.0, 0.4732], ["Ga", 0.6667, 0.3333, 0.4732], ["Ga", 0.8333, 0.6667, 0.4732], ["Ga", 0.8333, 0.1667, 0.4732], ["N", 0.1667, 0.6667, 0.46], ["N", 0.3333, 1.0, 0.46], ["N", 0.1667, 0.1667, 0.46], ["N", 0.3333, 0.5, 0.46], ["N", 0.5, 0.8333, 0.46], ["N", 0.5, 0.3333, 0.46], ["N", 0.6667, 0.6667, 0.46], ["N", 0.8333, 1.0, 0.46], ["N", 0.6667, 0.1667, 0.46], ["N", 0.8333, 0.5, 0.46], ["N", 0.0, 0.8333, 0.46], ["N", 1.0, 0.3333, 0.46], ["Ga", 0.1667, 0.6667, 0.4195], ["Ga", 0.3333, 1.0, 0.4195], ["Ga", 0.1667, 0.1667, 0.4195], ["Ga", 0.3333, 0.5, 0.4195], ["Ga", 0.5, 0.8333, 0.4195], ["Ga", 0.5, 0.3333, 0.4195], ["Ga", 0.6667, 0.6667, 0.4195], ["Ga", 0.8333, 1.0, 0.4195], ["Ga", 0.6667, 0.1667, 0.4195], ["Ga", 0.8333, 0.5, 0.4195], ["Ga", 0.0, 0.8333, 0.4195], ["Ga", 1.0, 0.3333, 0.4195], ["N", 0.0, 0.5, 0.4062], ["N", 0.1667, 0.8333, 0.4062], ["N", 0.0, 0.0, 0.4062], ["N", 0.1667, 0.3333, 0.4062], ["N", 0.3333, 0.6667, 0.4062], ["N", 0.3333, 0.1667, 0.4062], ["N", 0.5, 0.5, 0.4062], ["N", 0.6667, 0.8333, 0.4062], ["N", 0.5, 0.0, 0.4062], ["N", 0.6667, 0.3333, 0.4062], ["N", 0.8333, 0.6667, 0.4062], ["N", 0.8333, 0.1667, 0.4062], ["Ga", 0.0, 0.5, 0.3657], ["Ga", 0.1667, 0.8333, 0.3657], ["Ga", 0.0, 0.0, 0.3657], ["Ga", 0.1667, 0.3333, 0.3657], ["Ga", 0.3333, 0.6667, 0.3657], ["Ga", 0.3333, 0.1667, 0.3657], ["Ga", 0.5, 0.5, 0.3657], ["Ga", 0.6667, 0.8333, 0.3657], ["Ga", 0.5, 0.0, 0.3657], ["Ga", 0.6667, 0.3333, 0.3657], ["Ga", 0.8333, 0.6667, 0.3657], ["Ga", 0.8333, 0.1667, 0.3657], ["N", 0.1667, 0.6667, 0.3525], ["N", 0.3333, 1.0, 0.3525], ["N", 0.1667, 0.1667, 0.3525], ["N", 0.3333, 0.5, 0.3525], ["N", 0.5, 0.8333, 0.3525], ["N", 0.5, 0.3333, 0.3525], ["N", 0.6667, 0.6667, 0.3525], ["N", 0.8333, 1.0, 0.3525], ["N", 0.6667, 0.1667, 0.3525], ["N", 0.8333, 0.5, 0.3525], ["N", 0.0, 0.8333, 0.3525], ["N", 1.0, 0.3333, 0.3525], ["H", 0.3333, 1.0, 0.3314], ["H", 0.1667, 0.1667, 0.3314], ["H", 0.3333, 0.5, 0.3314], ["H", 0.5, 0.8333, 0.3314], ["H", 0.6667, 0.6667, 0.3314], ["H", 0.6667, 0.1667, 0.3314], ["H", 0.8333, 0.5, 0.3314], ["H", 0.0, 0.8333, 0.3314], ["H", 1.0, 0.3333, 0.3314], ["Ga", 1.0, 0.4981, 0.0001], ["Ga", 0.166, 0.8321, 0.001], ["Ga", 0.0044, 0.0041, 0.9984], ["Ga", 0.1653, 0.3342, 0.0001], ["Ga", 0.3339, 0.6668, 0.9997], ["Ga", 0.3378, 0.165, 0.9994], ["Ga", 0.4952, 0.4995, 0.9998], ["Ga", 0.6671, 0.834, 0.0015], ["Ga", 0.5007, 0.0027, 0.003], ["Ga", 0.6718, 0.3367, 0.9993], ["Ga", 0.8339, 0.6684, 0.0006], ["Ga", 0.8368, 0.1643, 0.9995], ["N", 0.168, 0.6663, 0.0129], ["N", 0.3329, 0.9991, 0.0144], ["N", 0.1719, 0.1697, 0.0126], ["N", 0.3314, 0.5007, 0.0134], ["N", 0.5001, 0.8333, 0.0139], ["N", 0.5018, 0.3346, 0.012], ["N", 0.6634, 0.665, 0.0135], ["N", 0.8358, 0.9965, 0.0135], ["N", 0.6714, 0.1691, 0.013], ["N", 0.835, 0.5028, 0.0133], ["N", 0.0, 0.8358, 0.0131], ["N", 0.9993, 0.3322, 0.0137], ["Ga", 0.167, 0.6665, 0.0535], ["Ga", 0.3328, 0.0, 0.0543], ["Ga", 0.1674, 0.1671, 0.0532], ["Ga", 0.3329, 0.5, 0.0537], ["Ga", 0.4997, 0.8327, 0.0541], ["Ga", 0.5001, 0.3335, 0.0531], ["Ga", 0.6661, 0.6662, 0.0538], ["Ga", 0.8343, 0.9996, 0.0537], ["Ga", 0.6684, 0.1678, 0.0536], ["Ga", 0.8335, 0.5004, 0.0536], ["Ga", 0.9997, 0.8342, 0.0535], ["Ga", 0.9999, 0.3332, 0.0537], ["N", 0.0, 0.5, 0.067], ["N", 0.1667, 0.8333, 0.067], ["N", 0.0, 0.0, 0.067], ["N", 0.1667, 0.3333, 0.067], ["N", 0.3333, 0.6667, 0.067], ["N", 0.3333, 0.1667, 0.067], ["N", 0.5, 0.5, 0.067], ["N", 0.6667, 0.8333, 0.067], ["N", 0.5, 0.0, 0.067], ["N", 0.6667, 0.3333, 0.067], ["N", 0.8333, 0.6667, 0.067], ["N", 0.8333, 0.1667, 0.067], ["Ga", 0.0, 0.5, 0.1075], ["Ga", 0.1667, 0.8333, 0.1075], ["Ga", 0.0, 0.0, 0.1075], ["Ga", 0.1667, 0.3333, 0.1075], ["Ga", 0.3333, 0.6667, 0.1075], ["Ga", 0.3333, 0.1667, 0.1075], ["Ga", 0.5, 0.5, 0.1075], ["Ga", 0.6667, 0.8333, 0.1075], ["Ga", 0.5, 0.0, 0.1075], ["Ga", 0.6667, 0.3333, 0.1075], ["Ga", 0.8333, 0.6667, 0.1075], ["Ga", 0.8333, 0.1667, 0.1075], ["N", 0.1667, 0.6667, 0.1208], ["N", 0.3333, 1.0, 0.1208], ["N", 0.1667, 0.1667, 0.1208], ["N", 0.3333, 0.5, 0.1208], ["N", 0.5, 0.8333, 0.1208], ["N", 0.5, 0.3333, 0.1208], ["N", 0.6667, 0.6667, 0.1208], ["N", 0.8333, 1.0, 0.1208], ["N", 0.6667, 0.1667, 0.1208], ["N", 0.8333, 0.5, 0.1208], ["N", 0.0, 0.8333, 0.1208], ["N", 1.0, 0.3333, 0.1208], ["Ga", 0.1667, 0.6667, 0.1613], ["Ga", 0.3333, 1.0, 0.1613], ["Ga", 0.1667, 0.1667, 0.1613], ["Ga", 0.3333, 0.5, 0.1613], ["Ga", 0.5, 0.8333, 0.1613], ["Ga", 0.5, 0.3333, 0.1613], ["Ga", 0.6667, 0.6667, 0.1613], ["Ga", 0.8333, 1.0, 0.1613], ["Ga", 0.6667, 0.1667, 0.1613], ["Ga", 0.8333, 0.5, 0.1613], ["Ga", 0.0, 0.8333, 0.1613], ["Ga", 1.0, 0.3333, 0.1613], ["N", 0.0, 0.5, 0.1745], ["N", 0.1667, 0.8333, 0.1745], ["N", 0.0, 0.0, 0.1745], ["N", 0.1667, 0.3333, 0.1745], ["N", 0.3333, 0.6667, 0.1745], ["N", 0.3333, 0.1667, 0.1745], ["N", 0.5, 0.5, 0.1745], ["N", 0.6667, 0.8333, 0.1745], ["N", 0.5, 0.0, 0.1745], ["N", 0.6667, 0.3333, 0.1745], ["N", 0.8333, 0.6667, 0.1745], ["N", 0.8333, 0.1667, 0.1745], ["Ga", 0.0, 0.5, 0.215], ["Ga", 0.1667, 0.8333, 0.215], ["Ga", 0.0, 0.0, 0.215], ["Ga", 0.1667, 0.3333, 0.215], ["Ga", 0.3333, 0.6667, 0.215], ["Ga", 0.3333, 0.1667, 0.215], ["Ga", 0.5, 0.5, 0.215], ["Ga", 0.6667, 0.8333, 0.215], ["Ga", 0.5, 0.0, 0.215], ["Ga", 0.6667, 0.3333, 0.215], ["Ga", 0.8333, 0.6667, 0.215], ["Ga", 0.8333, 0.1667, 0.215], ["N", 0.1667, 0.6667, 0.2283], ["N", 0.3333, 1.0, 0.2283], ["N", 0.1667, 0.1667, 0.2283], ["N", 0.3333, 0.5, 0.2283], ["N", 0.5, 0.8333, 0.2283], ["N", 0.5, 0.3333, 0.2283], ["N", 0.6667, 0.6667, 0.2283], ["N", 0.8333, 1.0, 0.2283], ["N", 0.6667, 0.1667, 0.2283], ["N", 0.8333, 0.5, 0.2283], ["N", 0.0, 0.8333, 0.2283], ["N", 1.0, 0.3333, 0.2283], ["H", 0.3333, 1.0, 0.2494], ["H", 0.1667, 0.1667, 0.2494], ["H", 0.3333, 0.5, 0.2494], ["H", 0.5, 0.8333, 0.2494], ["H", 0.6667, 0.6667, 0.2494], ["H", 0.6667, 0.1667, 0.2494], ["H", 0.8333, 0.5, 0.2494], ["H", 0.0, 0.8333, 0.2494], ["H", 1.0, 0.3333, 0.2494], ["O", 0.4018, 0.765, 0.6744], ["Ti", 0.7597, 0.3862, 0.7443], ["O", 0.197, 0.3791, 0.8518], ["Ti", 0.2856, 0.7913, 0.7551], ["O", 0.1634, 0.3493, 0.962], ["O", 0.4062, 0.2882, 0.667], ["O", 0.1716, 0.5329, 0.9195], ["O", 0.5135, 0.4956, 0.6186], ["O", 0.349, 0.1286, 0.9614], ["O", 0.1658, 0.1351, 0.871], ["Ti", 0.1318, 0.2463, 0.7053], ["O", 0.0004, 0.4046, 0.8182], ["O", 0.6414, 0.3444, 0.8263], ["O", 0.7552, 0.0347, 0.7636], ["O", 0.6582, 0.7228, 0.911], ["O", 0.9491, 0.4931, 0.6188], ["Ti", 0.5236, 0.7376, 0.699], ["O", 0.0689, 0.019, 0.6174], ["O", 0.6658, 0.8149, 0.6171], ["O", 0.0761, 0.1757, 0.7404], ["O", 0.4518, 0.3607, 0.8682], ["Ge", 0.2414, 0.0263, 0.7904], ["Ti", 0.6553, 0.6544, 0.9463], ["O", 0.8069, 0.6803, 0.9632], ["Ti", 0.1853, 0.9957, 0.9455], ["O", 0.3888, 0.6706, 0.73], ["Ti", 0.4597, 0.0558, 0.9287], ["Ge", 0.2744, 0.8125, 0.6838], ["Ti", 0.5747, 0.1994, 0.8018], ["Ge", 0.047, 0.2855, 0.8306], ["O", 0.3447, 0.207, 0.6196], ["O", 0.3938, 0.0812, 0.8096], ["Ti", 0.403, 0.5239, 0.741], ["O", 0.5063, 0.5035, 0.8157], ["Ge", 0.1664, 0.2479, 0.7713], ["O", 0.7997, 0.7186, 0.8021], ["Ge", 0.5553, 0.076, 0.6789], ["O", 0.0901, 0.9572, 0.8101], ["O", 0.6148, 0.26, 0.7656], ["O", 0.9893, 0.4998, 0.9632], ["O", 0.2915, 0.0022, 0.9147], ["O", 0.3671, 0.6719, 0.618], ["Ti", 0.9935, 0.664, 0.6391], ["Ti", 0.0183, 0.5496, 0.7975], ["O", 0.2157, 0.9001, 0.7665], ["O", 0.644, 0.4218, 0.7139], ["O", 0.8338, 0.2842, 0.7265], ["O", 0.6712, 0.3201, 0.9619], ["Ge", 0.4974, 0.8366, 0.9487], ["O", 0.1553, 0.3114, 0.619], ["O", 0.8922, 0.2619, 0.6662], ["O", 0.6052, 0.7314, 0.6645], ["O", 0.8713, 0.9577, 0.6536], ["O", 0.9424, 0.035, 0.9093], ["Ge", 0.7888, 0.5427, 0.6876], ["Ge", 0.697, 0.3736, 0.928], ["O", 0.8994, 0.5293, 0.7151], ["Ge", 0.1733, 0.1783, 0.634], ["O", 0.6012, 0.8109, 0.8047], ["O", 0.564, 0.5995, 0.7611], ["O", 0.3546, 0.6786, 0.9605], ["Ge", 0.5721, 0.439, 0.8407], ["Ti", 0.945, 0.397, 0.6976], ["O", 0.6371, 0.2385, 0.6642], ["O", 0.5915, 0.0689, 0.7143], ["O", 0.1948, 0.2888, 0.9155], ["Ti", 0.7942, 0.3187, 0.6379], ["O", 0.8704, 0.1333, 0.9642], ["Ti", 0.7419, 0.0551, 0.7272], ["O", 0.4624, 0.8964, 0.7685], ["Ge", 0.4932, 0.4063, 0.6941], ["Ge", 0.5131, 0.3588, 0.6364], ["O", 0.9325, 0.1443, 0.8513], ["Ti", 0.9956, 0.1692, 0.9372], ["Ti", 0.2697, 0.3204, 0.8786], ["O", 0.8978, 0.1016, 0.7031], ["O", 0.5215, 0.5714, 0.7064], ["O", 0.1078, 0.4002, 0.7034], ["O", 0.6877, 0.5842, 0.8608], ["O", 0.3738, 0.9906, 0.674], ["O", 0.943, 0.281, 0.9195], ["O", 0.8711, 0.713, 0.6726], ["O", 0.0118, 0.6715, 0.8216], ["O", 0.265, 0.4273, 0.766], ["O", 0.8726, 0.484, 0.7719], ["Ti", 0.5062, 0.8086, 0.636], ["O", 0.6459, 0.3362, 0.6179], ["O", 0.2814, 0.1842, 0.7748], ["Ti", 0.9522, 0.7978, 0.8249], ["O", 0.1588, 0.8469, 0.9632], ["O", 0.6407, 0.8191, 0.9617], ["O", 0.491, 0.9085, 0.9171], ["O", 0.1233, 0.7815, 0.6173], ["O", 0.6521, 0.9961, 0.6655], ["O", 0.9255, 0.8625, 0.8576], ["Ti", 0.2785, 0.4665, 0.9333], ["Ti", 0.5821, 0.5628, 0.892], ["O", 0.3969, 0.5106, 0.9008], ["O", 0.6518, 0.093, 0.8093], ["O", 0.0544, 0.0385, 0.9605], ["O", 0.1735, 0.6351, 0.7763], ["O", 0.1186, 0.6998, 0.6684], ["O", 0.6341, 0.493, 0.6656], ["O", 0.8747, 0.4721, 0.6666], ["O", 0.8088, 0.1954, 0.6172], ["O", 0.8429, 0.6895, 0.6201], ["O", 0.1316, 0.1805, 0.6698], ["Ge", 0.9944, 0.4506, 0.9299], ["O", 0.4852, 0.5224, 0.9613], ["Ti", 0.9773, 0.0337, 0.8727], ["Ti", 0.6193, 0.6609, 0.7958], ["Ti", 0.7652, 0.7701, 0.6464], ["O", 0.8636, 0.4737, 0.9136], ["O", 0.2449, 0.7971, 0.7189], ["O", 0.0638, 0.2051, 0.8007], ["O", 0.3293, 0.3418, 0.7157], ["Ge", 0.6159, 0.9539, 0.7873], ["O", 0.6662, 0.8702, 0.7173], ["Ge", 0.838, 0.0797, 0.6684], ["O", 0.5848, 0.2148, 0.9113], ["O", 0.6282, 0.4863, 0.9215], ["O", 0.498, 0.9837, 0.9648], ["O", 0.5052, 0.9537, 0.6189]]}, "definitions": "The barrier for holes is the channel's valence edge less the insulator's, and that for electrons is the insulator's conduction edge less the channel's. By our own rule, the glass's valence edge passes over one filled level for every 20 anions, which in oxides usually puts it 0.2 to 0.7 eV under the highest, and with nitrogen can put it further. Its conduction edge passes over up to as many empty levels that are spread over fewer than ten atoms.", "run_times": ["r²SCAN and HSE06 on the channel's crystal (4 atoms): 11 s on 16 vCPUs (Intel Xeon).", "melt, quench and vibrations of the glass with PET-MAD, 6 runs (105 atoms): 1,888 to 2,292 s each on 4 vCPUs (AMD EPYC).", "r²SCAN relaxation of the glass in the DFT code, 6 runs (105 atoms): 163 to 594 s each on 16 vCPUs (AMD EPYC, Intel Xeon).", "levels of the glass in the DFT code, once with HSE06 and twice with dielectric-dependent PBE0, 6 runs (105 atoms): 386 to 1,176 s each on 16 vCPUs (AMD EPYC, Intel Xeon).", "melt and quench of the insulator on the channel with PET-MAD, 10 runs (291 atoms): 1,417 to 1,939 s each on 16 vCPUs (AMD EPYC).", "r²SCAN relaxation of the stack in the DFT code, 10 runs (381 atoms): 364 to 1,526 s each on 16 vCPUs (AMD EPYC, Intel Xeon)."]}